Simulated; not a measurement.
{"formula": "AcCrSbO6", "space_group": "Cc", "property": "relaxed structure and formation energy", "method": {"name": "r²SCAN+U (U = 1 eV on Cr)", "program": "dft", "known_error": "On oxides and halides with a U in our tests, it missed measured formation enthalpies by 0.03 eV per atom and volumes by 1% on average."}, "notes": ["A learned potential took the relaxation's first steps, and DFT finished it. No distortion of lower symmetry was looked for, except any that an order of spins or orbitals brings, so the crystal may be unstable against one.", "The values with spin–orbit coupling rest on a further run, with no atom moved and the spins started along c. All the others leave it out.", "The hull is built from a list of measured and predicted phases of these elements, in the same method. Most of those were relaxed by a learned potential and then loosely by DFT, which in a few left the potential's cell as it was.", "The energies of the metals with a U, and of O₂, F₂ and Cl₂, each have a shift that is fitted to measured formation enthalpies.", "A label such as O1 counts that element's sites, in the structure's order.", "Our list of phases has no other structure of this formula, so none was compared.", "Actinium has no stable isotope, so this crystal is radioactive.", "Its gap is called direct or indirect in the zone of the magnetic cell, which is twice as large as the crystal's primitive cell and folds its bands.", "In our tests on oxides, the gap in r²SCAN with a U missed measured ones by 0.5 eV on average, and was about as often too wide as too narrow.", "r²SCAN+U can choose the wrong magnetic order, or give one to a crystal that really has none.", "With a U, an order of the d orbitals can distort a crystal far more than it really does."], "caution": "Some of these results are doubtful; see the notes after them.", "structure": {"cell": {"a": 5.158, "b": 9.039, "c": 10.751, "beta": 90.71}, "sites": [["Cr", "4a", 0, 0.1637, 0], ["Ac", "4a", 0.0026, 0.496, 0.75], ["Sb", "4a", 0.0095, 0.1653, 0.4999], ["O", "4a", 0.1277, 0.0012, 0.8964], ["O", "4a", 0.193, 0.307, 0.8988], ["O", "4a", 0.2135, 0.3098, 0.3973], ["O", "4a", 0.3161, 0.1911, 0.101], ["O", "4a", 0.3244, 0.1893, 0.6031], ["O", "4a", 0.3987, 0.4903, 0.6023]], "relaxed_in": "r²SCAN+U (U = 1 eV on Cr)", "before_relaxation": {"source": "a calculated one from the Alexandria database", "space_group": "P-31c", "cell": {"a": 5.26, "c": 10.797}, "sites": [["Cr", "2c", "1/3", "2/3", 0.25], ["Ac", "2b", 0, 0, 0], ["Sb", "2d", "2/3", "1/3", 0.25], ["O", "12i", 0.0063, 0.3832, 0.1465]]}}, "values": {"formation_energy_eV_per_atom": -2.488, "energy_above_hull_meV_per_atom": 17, "band_gap_eV": 1.14, "gap_is_direct": false, "least_direct_gap_eV": 1.17, "density_g_per_cm3": 6.58, "volume_Å3_per_atom": 13.92, "magnetic_order": "antiferromagnetic", "kind_of_order_is_decided_in_this_method": true, "net_moment_μB_per_formula_unit": 0.0, "formation_energy_with_spin_orbit_eV_per_atom": -2.482, "band_gap_with_spin_orbit_eV": 1.13, "dimensions_of_bonding": 3, "is_polar": true, "nearest_neighbours_Å": {"Cr–O": 1.85, "Sb–O": 1.97, "Ac–O": 2.51}, "neighbours": {"Cr": "6 O (2 at 1.85, 3 at 1.96 and 1 at 1.97 Å) [CrO₆ octahedron, angles 78 to 103°]", "Ac": "6 O at 2.51 to 2.60 Å [AcO₆ octahedron, angles 84 to 97°; 3 more O at 3.48 to 3.57 Å]", "Sb": "6 O (4 at 1.97, 1 at 2.01 and 1 at 2.02 Å) [SbO₆ octahedron, angles 78 to 99°]", "O1, O2, O3, O4, O5 and O6": "1 Cr at 1.85 to 1.97 Å, 1 Sb at 1.97 to 2.02 Å (Cr–O–Sb 98 to 102°) and 1 Ac at 2.51 to 2.60 Å"}, "shortest_distances_of_other_pairs_Å": {"Cr–Sb": 2.96, "Cr–Ac": 3.98, "Ac–Sb": 3.98}, "lowest_mixture_of_other_formulas": [{"formula": "AcCrO4", "space_group": "P2_1/c", "share_of_atoms": 0.333, "formation_energy_eV_per_atom": -2.825, "structure_is_by_analogy": true}, {"formula": "AcSbO4", "space_group": "P2_1/c", "share_of_atoms": 0.333, "formation_energy_eV_per_atom": -2.694, "structure_is_by_analogy": true}, {"formula": "CrSbO4", "space_group": "I4_1md", "share_of_atoms": 0.333, "formation_energy_eV_per_atom": -1.996, "structure_is_by_analogy": true}], "energy_above_that_mixture_meV_per_atom": 17}, "notes_on_the_results": {"notes": ["The crystal's relaxation began in space group P-31c with 18 atoms in the primitive cell, and didn't keep that symmetry.", "Through its 6 O, Cr shares edges with 3 Sb, and corners with 6 Ac. Through its 6 O, Ac shares corners with 6 Cr and 6 Sb. Through its 6 O, Sb shares edges with 3 Cr, and corners with 6 Ac.", "The formation energy is relative to Cr's fitted energy, fcc Ac, rhombohedral Sb and O₂'s fitted energy.", "Occupations of the d shells' natural orbitals, out of 1 for each spin, with U = 1 eV on Cr: Cr, majority 0.98, 0.97, 0.42, 0.36, 0.34 and minority 0.33, 0.32, 0.20, 0.13, 0.12.", "The electrons with a U may settle in several states, and this is the lowest that a search found in this cell. The orbitals with a U have less symmetry than the starting structure, and the atoms were free to follow."]}, "run_times": {"relaxation_and_ground_state": ["The learned potential PET-OMat, first guess at the structure, which DFT may not use (18 atoms): 9 s on 4 vCPUs (AMD EPYC).", "r²SCAN+U single point, 14 runs: from 37 s (18 atoms, 48 k-points, light settings) to 3.4 min (18 atoms, 48 k-points, spin-polarised) on 4 vCPUs (Intel Xeon), summing to 27 min.", "r²SCAN+U single point, 11 runs (spin-polarised, light settings): from 32 s (18 atoms, 72 k-points) to 1.8 min (72 atoms, 12 k-points) on 16 vCPUs (Intel Xeon), summing to 10 min.", "r²SCAN+U search for the lowest filling of the orbitals, 3 runs (spin-polarised, light settings): from 68 s (36 atoms, 6 k-points) to 3.6 min (18 atoms, 12 k-points) on 4 vCPUs (Intel Xeon), summing to 6.9 min.", "r²SCAN+U relaxation, 5 runs (spin-polarised): from 3.6 min (18 atoms, 160 k-points, 2 steps) to 16 min (18 atoms, 75 k-points, 23 steps) on 16 vCPUs (Intel Xeon), summing to 44 min.", "r²SCAN+U single point with band energies, 3 runs (36 atoms, spin-polarised): from 66 s (16 k-points, bands at 13 k-points) to 7.8 min (80 k-points, bands at 55 k-points) on 16 vCPUs, summing to 13 min.", "r²SCAN+U+SOC single point with band energies (36 atoms, 16 k-points, bands at 13 k-points): 14 min on 16 vCPUs (Intel Xeon).", "Together these used 24 vCPU-hours."]}}